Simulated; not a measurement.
{"formula": "Ti2IrCu", "space_group": "Cmcm", "property": "Mössbauer parameters", "of": {"nucleus": "193Ir"}, "method": {"name": "r²SCAN", "program": "dft", "known_error": "These runs use's own PAW data, which differ from the ground state's."}, "notes": ["Spin–orbit coupling is left out, which can move the gradients at and beside Ir. In our tests it moved some heavy elements' by next to nothing, and Bi's in Bi₂Se₃ by over half."], "structure": {"cell": {"a": 6.309, "b": 8.628, "c": 4.285}, "sites": [["Ti", "8g", 0.2481, 0.1269, 0.25], ["Ir", "4c", 0, 0.3707, 0.25], ["Cu", "4c", 0, 0.8847, 0.25]], "relaxed_in": "r²SCAN", "starting_structure": "a calculated one from the Alexandria database"}, "values": {"sites": {"Ir": {"isomer_shift_mm_per_s": 2.21, "quadrupole_splitting_mm_per_s": -0.74, "Vzz_1e21_V_per_m2": -4.8, "asymmetry": 0.15, "Vzz_axis": "along a"}}}, "ground_state": {"method": "r²SCAN", "program": "dft", "energy_above_hull_meV_per_atom": 10, "magnetic_order": "none"}, "notes_on_the_results": {"notes": ["The parameters are for atoms at rest. Velocities are for the γ ray of 73 keV. The splitting has the sign of eQVzz, for the ground level's tabulated quadrupole moment Q of +751 mb (Stone, IAEA, INDC(NDS)-0833, 2021).", "By Löwdin's projections in the DFT code, Ir's d orbitals hold 7.98 electrons, and dxy + dx²−y² − (dxz + dyz)/2 − dz² is −0.01, with z along the axis of Vzz. These counts move charge from anions to cations, so they compare only between sites with like neighbours, and to about 0.03 electron. A positive imbalance makes Vzz more positive, but uneven p orbitals, which aren't counted, often outweigh it.", "The isomer shift is against Ir metal, from the density at the nucleus by a straight line that is fitted to the measured shifts of 7 sites. So few sites make the known error itself unsure, and five of them are complex ions, which we calculated in salts of our own choice."]}, "run_times": {"this_property": ["r²SCAN single point with electric field gradients (8 atoms, 3,380 k-points): 1.8 min on 4 vCPUs (Intel Xeon).", "r²SCAN single point with electric field gradients on a coarser k-mesh as a check (8 atoms, 1,600 k-points): 79 s on 4 vCPUs (Intel Xeon).", "r²SCAN single point (8 atoms, 720 k-points): 38 s on 4 vCPUs (AMD EPYC).", "Together these used 15 vCPU-minutes."]}}